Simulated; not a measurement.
{"formula": "Cu3Ni4ZrO12", "space_group": "Im-3", "property": "relaxed structure and formation energy", "method": {"name": "r²SCAN+U (U = 2.4 eV on Ni)", "program": "dft", "known_error": "On oxides and halides with a U in our tests, it missed measured formation enthalpies by 0.03 eV per atom and volumes by 1% on average. Its competing phases and elements may have used any of our builds. Put on one zero, their energies agreed within 0.13 meV per atom in nine of ten, but about one magnetic run in fifty ended in another state."}, "notes": ["A learned potential took the relaxation's first steps, and DFT finished it. No distortion of lower symmetry was looked for, except any that an order of spins or orbitals brings, so the crystal may be unstable against one.", "The hull is built from a list of measured and predicted phases of these elements, in the same method. Most of those were relaxed by a learned potential and then loosely by DFT, which in a few left the potential's cell as it was.", "The energies of the metals with a U, and of O₂, F₂ and Cl₂, each have a shift that is fitted to measured formation enthalpies.", "The states at the Fermi level are averaged over about 0.1 eV.", "Our list of phases has no other structure of this formula, so none was compared.", "r²SCAN binds monovalent Cu in oxides too weakly against divalent Cu and the metal, by about 0.1 eV for each Cu atom in our test against measurement. So it makes Cu₂O unstable against CuO and Cu, though the real one is stable.", "r²SCAN+U can choose the wrong magnetic order, or give one to a crystal that really has none."], "caution": "Some of these results are doubtful; see the notes after them.", "values": {"formation_energy_eV_per_atom": -1.273, "energy_above_hull_meV_per_atom": 67, "band_gap_eV": 0.0, "states_at_fermi_level_per_eV_per_atom": 0.18, "unenhanced_sommerfeld_coefficient_mJ_per_K2_per_mol_of_atoms": 0.42, "density_g_per_cm3": 6.41, "volume_Å3_per_atom": 9.18, "magnetic_order": "ferromagnetic", "kind_of_order_is_decided_in_this_method": true, "net_moment_μB_per_formula_unit": 5.0, "dimensions_of_bonding": 3, "is_polar": false, "nearest_neighbours_Å": {"Cu–O": 1.86, "Ni–O": 1.92, "Zr–O": 2.45}, "neighbours": {"Cu": "4 O at 1.86 Å [CuO₄ square, angles 79 to 101°]", "Ni": "6 O at 1.92 Å [NiO₆ octahedron, angles 86 to 94°]", "Zr": "12 O at 2.45 Å [ZrO₁₂ icosahedron]", "O": "1 Cu at 1.86 Å, 2 Ni at 1.92 Å and 1 Zr at 2.45 Å"}, "shortest_distances_of_other_pairs_Å": {"Cu–Ni": 3.1, "Ni–Zr": 3.1, "Cu–Cu": 3.58, "Cu–Zr": 3.58, "Ni–Ni": 3.58}, "lowest_mixture_of_other_formulas": [{"formula": "Ni7O8", "space_group": "Fm-3m", "share_of_atoms": 0.429, "formation_energy_eV_per_atom": -1.166, "structure_is_from": "our own calculations"}, {"formula": "Cu3O4", "space_group": "P2_1/c", "share_of_atoms": 0.35, "formation_energy_eV_per_atom": -0.753, "structure_is_by_analogy": true}, {"formula": "ZrO2", "space_group": "P2_1/c", "share_of_atoms": 0.15, "formation_energy_eV_per_atom": -3.841, "structure_is_from": "the Materials Project"}, {"formula": "O2", "share_of_atoms": 0.071}], "energy_above_that_mixture_meV_per_atom": 67}, "structure": {"cell": {"a": 7.162}, "sites": [["Cu", "6b", 0, 0.5, 0.5], ["Ni", "8c", 0.25, 0.25, 0.25], ["Zr", "2a", 0, 0, 0], ["O", "24g", 0, 0.1654, 0.2993]], "relaxed_in": "r²SCAN+U (U = 2.4 eV on Ni)", "before_relaxation": {"source": "a calculated one from the Open Quantum Materials Database", "space_group": "Im-3", "cell": {"a": 7.162}, "sites": [["Cu", "6b", 0, 0.5, 0.5], ["Ni", "8c", 0.25, 0.25, 0.25], ["Zr", "2a", 0, 0, 0], ["O", "24g", 0, 0.1655, 0.2992]]}}, "notes_on_the_results": {"notes": ["Through its 4 O, Cu shares edges with 2 Zr, and corners with 8 Ni. Through its 6 O, Ni shares faces with 2 Zr, and corners with 6 Cu and 6 Ni (Ni–O–Ni 137°). Through its 12 O, Zr shares faces with 8 Ni, and edges with 6 Cu.", "The formation energy is relative to fcc Cu, Ni's fitted energy, ω-Zr (not its usual form) and O₂'s fitted energy.", "The relaxed crystal is itself among the listed phases, one from OQMD.", "The Ni ions lie on a symmetry axis and, by a rough count from the net moment, may have their d level partly filled, and no run started from a Jahn–Teller distortion that alternates from ion to ion. So r²SCAN+U could have missed a gap that needs such a distortion, or an order of the orbitals or charges.", "Occupations of the d shells' natural orbitals, out of 1 for each spin, with U = 2.4 eV on Ni: Ni, majority 1.00, 0.99 × 2, 0.86 × 2 and minority 0.99 × 3, 0.25 × 2.", "The electrons with a U may settle in several states, and this is the lowest that a search found in this cell.", "It has no gap, as the valence and conduction bands overlap, by at least 0.23 eV.", "The crystal comes out as a metal with its U, which suits insulators: a U favours moments, and an order of charges or orbitals that would open a gap can be missed."]}, "run_times": {"relaxation_and_ground_state": ["The learned potential PET-OMat, first guess at the structure, which DFT may not use (20 atoms): 12 s on 4 vCPUs (AMD EPYC).", "r²SCAN+U single point, 16 runs (20 atoms): from 9 s (6×6×6 k-mesh, light settings) to 69 s (4×4×4 k-mesh, spin-polarised) on 4 vCPUs (AMD EPYC), summing to 6.6 min.", "r²SCAN+U single point, 14 runs (spin-polarised): from 14 s (20 atoms, 6×6×6 k-mesh, light settings) to 4.0 min (80 atoms, 128 k-points) on 16 vCPUs (AMD EPYC), summing to 13 min.", "r²SCAN+U search for the lowest filling of the orbitals, 2 runs (20 atoms, 3×3×3 k-mesh, spin-polarised, light settings): 12 to 24 s each on 4 vCPUs (AMD EPYC).", "r²SCAN+U relaxation, 6 runs (spin-polarised): from 14 s (20 atoms, 6×6×6 k-mesh, 5 steps) to 3.4 min (80 atoms, 64 k-points, 5 steps) on 16 vCPUs (AMD EPYC), summing to 10 min.", "r²SCAN+U single point with band energies, 4 runs (20 atoms, 8×8×8 k-mesh, spin-polarised): from 13 s (bands at 5 k-points) to 38 s (bands at 211 k-points) on 16 vCPUs (AMD EPYC), summing to 95 s.", "Together these used 7.2 vCPU-hours."]}}